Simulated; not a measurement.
{"formula": "Pd2NiGa", "space_group": "Fmmm", "property": "Bader charges", "method": {"name": "r²SCAN, with Bader's analysis of the density", "program": "our DFT code", "known_error": "In our tests on over 100 crystals, our DFT code's and VASP's mean charges of an element differed by 0.01 e in the median, and by about 0.3 e at most, in perchlorates, where our DFT code's match a calculation with all the electrons."}, "notes": ["A Bader charge is not an oxidation state: in a salt it's usually smaller, and in an alloy it also counts how the atoms share the space.", "Our own script averages the atoms' charges, and gives any maximum of the density on a bond between two like atoms of a non-metal or metalloid to those atoms.", "Electrons between the atoms, as in an electride, count as an atom's unless the density has a maximum there.", "The remaining notes are on the crystal's structure and ground state.", "r²SCAN can give a metal moments that are too large, or that the real one lacks, and can choose the wrong order."], "caution": "The crystal's structure or ground state is in some doubt; see the notes after the results.", "structure": {"cell": {"a": 6.947, "b": 7.797, "c": 7.978}, "sites": [["Pd", "8f", 0.25, 0.25, 0.25], ["Pd", "8g", 0.2048, 0, 0], ["Ni", "8h", 0, 0.2831, 0], ["Ga", "8i", 0, 0, 0.2727]], "relaxed_in": "r²SCAN", "starting_structure": "a calculated one from the Alexandria database"}, "values": {"mean_charges_e": {"Pd": -0.38, "Ni": 0.12, "Ga": 0.64}, "mean_basin_volumes_Å3": {"Pd": 15.7, "Ni": 11.3, "Ga": 11.3}}, "ground_state": {"method": "r²SCAN", "program": "our DFT code", "energy_above_hull_meV_per_atom": 94, "magnetic_order": "antiferromagnetic", "kind_of_order_is_decided_in_this_method": false}, "notes_on_the_results": {"notes": ["The remaining notes are on the crystal's structure and ground state.", "The magnetic order is undecided, since the lowest states are too close to rank with confidence."]}, "run_times": {"this_property": ["Our DFT code, r²SCAN single point with Bader charges (16 atoms, 500 k-points, spin-polarised): 52 s on 16 vCPUs (AMD EPYC)."]}}